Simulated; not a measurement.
{"formula": "Ca3WO6", "space_group": "R-3", "property": "Seebeck coefficient against doping and temperature", "of": {"carriers": "holes"}, "method": {"name": "Boltzmann equation at a constant relaxation time, on HSE06's bands with spin–orbit coupling, as our own script fitted them to its levels and r²SCAN's", "program": "The DFT code and BoltzTraP2 26.3.1", "known_error": "In our only tests with gaps over 1 eV in r²SCAN, on three oxides and TiCoSb, whose gaps reach 2.2 eV, it fell short of all 14 measured coefficients, typically by a third."}, "notes": ["BoltzTraP2 interpolated the bands from 91 k-points that symmetry leaves distinct, and misses further points near the edges by about 2 meV.", "Each mass is that of one parabolic band with as many holes and the same conductivity or Seebeck coefficient.", "The values without an axis are for grains of all orientations side by side.", "While one sign of carrier conducts, the coefficient depends on how the relaxation time changes with energy, and not on its length. The second set of values has scattering in proportion to the density of states, which in doped crystals missed measurements by more, nearly always falling short, and sometimes had the wrong sign.", "Doping only moves the Fermi level in the static crystal's bands, which is crude at 10²¹ per cm³. Phonon drag and polarons are left out, and whether the crystal can be so doped or so heated isn't calculated.", "The remaining notes are on the crystal's structure and ground state.", "In a wide-gap oxide of Ti, V, Nb, Ta, Mo or W, the gap in r²SCAN is typically 0 to 15% below the measured edge of absorption, by our tests."], "caution": "Some of these results are doubtful; see the notes after them.", "structure": {"cell": {"a": 9.358, "c": 10.968}, "sites": [["Ca", "18f", 0.0415, 0.2697, 0.2057], ["W", "3a", 0, 0, 0], ["W", "3b", 0, 0, 0.5], ["O", "18f", 0.0261, 0.1773, 0.896], ["O", "18f", 0.0275, 0.1852, 0.4039]], "relaxed_in": "r²SCAN", "starting_structure": "a calculated one from the Alexandria database"}, "values": {"net_doping_per_cm3": [1e+18, 1e+19, 1e+20, 1e+21], "seebeck_coefficient_microvolt_per_K": {"300 K": [772, 574, 375, 175], "600 K": [826, 627, 429, 231], "900 K": [856, 658, 459, 261]}, "seebeck_coefficient_with_scattering_by_density_of_states_microvolt_per_K": {"300 K": [766, 567, 368, 166], "600 K": [809, 611, 412, 212], "900 K": [838, 639, 441, 241]}, "seebeck_coefficient_by_axis_microvolt_per_K": {"a": {"300 K": [772, 574, 375, 175], "600 K": [826, 628, 430, 231], "900 K": [857, 658, 460, 261]}, "c": {"300 K": [772, 574, 375, 175], "600 K": [824, 626, 428, 229], "900 K": [854, 656, 457, 259]}}, "conductivity_over_relaxation_time_1e18_per_ohm_m_s": {"300 K": [0.0055, 0.055, 0.55, 5.2], "600 K": [0.0042, 0.042, 0.42, 4.0], "900 K": [0.0033, 0.033, 0.33, 3.1]}, "conductivity_over_relaxation_time_by_axis_1e18_per_ohm_m_s": {"a": {"300 K": [0.006, 0.06, 0.6, 5.7], "600 K": [0.0046, 0.046, 0.46, 4.4], "900 K": [0.0036, 0.036, 0.36, 3.4]}, "c": {"300 K": [0.0045, 0.045, 0.45, 4.2], "600 K": [0.0034, 0.034, 0.34, 3.3], "900 K": [0.0026, 0.026, 0.26, 2.5]}}, "fermi_level_below_the_valence_band_top_eV": {"300 K": [-0.19, -0.13, -0.07, 0.0], "600 K": [-0.41, -0.29, -0.17, -0.04], "900 K": [-0.65, -0.48, -0.3, -0.11]}, "conductivity_mass_in_electron_masses": {"300 K": [5.1, 5.1, 5.1, 5.4], "600 K": [6.7, 6.7, 6.7, 7.0], "900 K": [8.6, 8.6, 8.6, 9.0]}, "seebeck_mass_in_electron_masses": {"300 K": [8.6, 8.6, 8.6, 7.7], "600 K": [6.6, 6.6, 6.5, 6.2], "900 K": [5.5, 5.5, 5.5, 5.3]}, "highest_power_factor_over_relaxation_time_1e10_W_per_m_K2_s": {"300 K": 16, "600 K": 21, "900 K": 21}, "doping_at_that_power_factor_per_cm3": {"300 K": 9e+20, "600 K": 1e+21, "900 K": 1e+21}, "seebeck_coefficient_at_that_power_factor_microvolt_per_K": {"300 K": 182, "600 K": 231, "900 K": 261}, "gap_of_these_bands_eV": 4.83}, "ground_state": {"method": "r²SCAN", "program": "dft", "energy_above_hull_meV_per_atom": 0, "magnetic_order": "none"}, "notes_on_the_results": {"notes": ["The holes are so heavy that they may hop rather than move in bands, which the calculation assumes.", "The bands are r²SCAN's, corrected by a fit to HSE06's own levels at 36 k-points. Near the edges the fit misses a point that is left out of it by about 1 meV, on average.", "The bands have a gap of 4.83 eV, against a gap of 3.74 eV in r²SCAN with spin–orbit coupling.", "Within 0.3 eV of their top, the valence bands have maxima at the zone-boundary point k = (0.5, 0.5, 0) (one valley), at the zone-boundary point k = (0, 1, 0.5) (one valley, 0.07 eV lower), at the zone-boundary point k = (0, 1, 0.5) (one valley, 0.09 eV lower) and at the zone-boundary point k = (0, 1, 0.5) (one valley, shared by 2 bands, 0.18 eV lower). Here k is in the reciprocal axes of the conventional cell. Valleys with a barrier of under 15 meV between them count as one.", "The highest power factor is sought among the dopings of 10¹⁷ to 10²¹ per cm³ that give the coefficient the carriers' own sign, and leave the Fermi level within 0.5 eV of the gap. At 600 and 900 K it is still rising at one of those limits."]}, "run_times": {"this_property": ["r²SCAN+SOC single point with band energies, 4 runs (20 atoms, 54 k-points): from 13 s (bands at 6 k-points) to 34 s (bands at 49 k-points) on 16 vCPUs (AMD EPYC), summing to 98 s.", "Gaussian-process model of a hybrid's correction to the bands, 3 runs: 2 s each on 4 vCPUs (AMD EPYC), summing to 6 s.", "HSE06+SOC single point with band energies, 4 runs (20 atoms, 3×3×3 k-mesh, light settings): from 88 s (bands at 6 k-points) to 1.9 min (bands at 9 k-points) on 32 vCPUs (AMD EPYC), summing to 6.5 min.", "BoltzTraP2, band interpolation and Boltzmann transport (20 atoms, 22 bands, 91 irreducible k-points): 6 s on 4 vCPUs (AMD EPYC).", "BoltzTraP2, band interpolation and search for valleys (20 atoms, 22 bands, 91 irreducible k-points): 3 s on 4 vCPUs (AMD EPYC).", "Together these used 3.9 vCPU-hours."]}}